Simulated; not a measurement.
{"formula": "Pd8CuGe2", "space_group": "Immm", "property": "orbital make-up of the electronic states", "method": {"name": "r²SCAN, with Löwdin's projections of the states", "program": "our DFT code", "known_error": "In our tests on 61 crystals, our DFT code and VASP agreed within 0.05 eV on a centre and 1 point on a share nine times in ten, but another choice of orbitals often changes a share by 10 to 60% of itself, and typically moves a centre by 0.1 eV, or by 0.3 for an early metal's d and 0.7 for a metal's p."}, "notes": ["Our DFT code projects the states on free atoms' orbitals, made orthogonal by Löwdin's method, and our own script averages over energy, so counts and shares are approximate.", "A shell's centre is the mean energy of the middle 80% of its filled states, over all its element's atoms, and its marks are the means around their 10% and 90% points. Its count includes its share of the bonds, so a formally empty shell has one too.", "Energies are from the Fermi level, and states are counted down to −12 eV, or −17 for Ge 4s and Ge 4p. A shell may have gaps between its marks, so its centre is a mean and needn't be a level. Weight in a distant band can pull a mark far out, and the centre too.", "Densities of states are of both spins, and are converged to about 5%, except beside narrow peaks and in dips. Those at the Fermi level are averaged over about 0.1 eV, so beside a steep edge they take in its tail.", "The rest of the states lies in shells that aren't named, such as most elements' outer s, or in no orbital, as between the atoms. Most metals' empty p shells aren't projected on, so their neighbours' counts and shares take in part of that weight."], "structure": {"cell": {"a": 4.04, "b": 6.983, "c": 11.554}, "sites": [["Pd", "4g", 0, 0.3065, 0], ["Pd", "4i", 0, 0, 0.1425], ["Pd", "8l", 0, 0.2238, 0.3388], ["Cu", "2b", 0, 0.5, 0.5], ["Ge", "4j", 0.5, 0, 0.31]], "relaxed_in": "r²SCAN", "starting_structure": "a calculated one from the Alexandria database"}, "values": {"filled_shells": {"Pd 4d": {"electrons_per_atom": 9.3, "centre_eV": -2.82, "lower_mark_eV": -4.9, "upper_mark_eV": -0.9}, "Cu 3d": {"electrons_per_atom": 9.8, "centre_eV": -2.06, "lower_mark_eV": -3.7, "upper_mark_eV": -0.9}, "Ge 4s": {"electrons_per_atom": 1.4, "centre_eV": -9.41, "lower_mark_eV": -10.5, "upper_mark_eV": -2.6}, "Ge 4p": {"electrons_per_atom": 2.6, "centre_eV": -4.34, "lower_mark_eV": -6.0, "upper_mark_eV": -1.1}}, "states_at_the_fermi_level_per_eV_per_atom": 0.39, "mean_states_per_eV_per_atom_in_ranges_from_the_fermi_level": {"−1.5 to 0 eV": 1.28, "−0.3 to 0 eV": 0.45, "0 to 0.3 eV": 0.37, "0 to 1.5 eV": 0.31}, "shares_at_the_fermi_level_percent": {"Pd 4d": 55, "Ge 4p": 17, "Cu 3d": 7, "Ge 4s": 4, "the rest": 17}, "states_at_the_fermi_level_per_eV_per_atom_of_its_element": {"Pd 4d": 0.3, "Cu 3d": 0.29, "Ge 4s": 0.091, "Ge 4p": 0.37}}, "ground_state": {"method": "r²SCAN", "program": "our DFT code", "energy_above_hull_meV_per_atom": 27, "magnetic_order": "none"}, "notes_on_the_results": {"notes": ["Within 1.5 eV of the Fermi level the density of states, per eV and atom and averaged over about 0.1 eV, is highest (1.82) at −1.05 eV. Within 1.5 eV of the Fermi level it is lowest (0.25) at +0.90 eV."]}, "run_times": {"this_property": ["Our DFT code, r²SCAN single point with density of states (11 atoms, 9×9×9 k-mesh, 17×17×17 k-mesh for the density of states): 61 s on 16 vCPUs (AMD EPYC)."]}}